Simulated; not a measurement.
{"formula": "RhZr3S6", "space_group": "R-3", "property": "electric field gradients and quadrupole couplings", "method": {"name": "r²SCAN", "program": "dft", "known_error": "In our tests on 74 crystals, none a known magnet or with a U, 83 quadrupole couplings lay typically 10% from the measured ones, but small ones can be far off, and in four salts with nearly degenerate d orbitals Fe's Mössbauer splittings were mostly 1.6 to 3 times too large."}, "notes": ["The gradients are for atoms at rest. Vzz is the tensor's principal value of largest size. A coupling is the size of eQVzz/h, for the isotope's tabulated quadrupole moment Q (Stone, IAEA, INDC(NDS)-0833, 2021). A site's number counts its element's sites in the structure's order.", "The gradients are those of the magnetic state, whose order, uneven filling of the orbitals or slight distortion can give a site a gradient or an asymmetry that the structure's symmetry forbids. Where it makes a site's atoms differ, the largest is given. An NQR line leaves out the hyperfine field of that order, which would split it.", "The remaining notes are on the crystal's structure and ground state.", "r²SCAN can give a metal moments that are too large, or that the real one lacks, and can choose the wrong order."], "caution": "Some of these results are doubtful; see the notes after them.", "structure": {"cell": {"a": 6.255, "c": 17.584}, "sites": [["Rh", "3a", 0, 0, 0], ["Zr", "3b", 0, 0, 0.5], ["Zr", "6c", 0, 0, 0.1737], ["S", "18f", 0.0053, 0.3269, 0.0805]], "relaxed_in": "r²SCAN", "starting_structure": "a calculated one from the Alexandria database"}, "values": {"sites": {"Rh": {"Vzz_1e21_V_per_m2": 2.01, "asymmetry": 0.0}, "Zr1": {"Vzz_1e21_V_per_m2": -1.51, "asymmetry": 0.0, "isotope": "91Zr", "quadrupole_coupling_size_MHz": 6.41, "highest_NQR_line_MHz": 1.92}, "Zr2": {"Vzz_1e21_V_per_m2": -2.51, "asymmetry": 0.0, "isotope": "91Zr", "quadrupole_coupling_size_MHz": 10.7, "highest_NQR_line_MHz": 3.2}, "S": {"Vzz_1e21_V_per_m2": 5.71, "asymmetry": 0.4, "Vzz_axis": "towards a neighbouring Rh", "isotope": "33S", "quadrupole_coupling_size_MHz": 9.57, "highest_NQR_line_MHz": 4.91}}}, "ground_state": {"method": "r²SCAN", "program": "dft", "energy_above_hull_meV_per_atom": 40, "magnetic_order": "antiferromagnetic"}, "notes_on_the_results": {"notes": ["By Löwdin's projections, S's p orbital along the axis of Vzz holds 1.46 electrons, and the two across it 1.57 each on average. These counts move charge from anions to cations, so they compare only between sites with like neighbours, and to about 0.03 electron. In our tests an imbalance of under 0.2 electron followed the gradient poorly.", "At Rh, Zr1 and Zr2, a coarser mesh of k-points may change the gradient by up to a quarter, or by 0.04 × 10²¹ V/m² where it is small.", "The remaining notes are on the crystal's structure and ground state.", "The ground state leaves out spin–orbit coupling, which is strong on Rh, and can change or remove the moments, and with them the order and any gap."]}, "run_times": {"this_property": ["r²SCAN single point with electric field gradients, 2 runs (20 atoms, spin-polarised): 34 s (256 k-points) and 60 s (500 k-points) on 16 vCPUs (AMD EPYC).", "r²SCAN single point (20 atoms, 256 k-points, spin-polarised): 40 s on 16 vCPUs (AMD EPYC).", "Together these used 36 vCPU-minutes."]}}